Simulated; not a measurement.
{"subject": "Segregation of F as an interstitial to the coincidence interface of tetragonal MoSi2(110) with two sheets of graphene", "series": ["Guests as interstitials at the coincidence interface of tetragonal MoSi2(110) with two sheets of graphene, in which the guest changes", "F as an interstitial at the interfaces of MoSi2 (C11b), in which the other material or the faces that meet changes"], "method": "Plane-wave PAW r²SCAN+rVV10, at a cutoff of 570 eV, with no spin–orbit coupling, zero-point energy or entropy. The periodic cell has 124 sites and one guest for every 0.71 nm² of the interface, 9.0 Å from its images. Its size is fixed, and its second interface, whose atoms are held, is 14.6 Å away across the MoSi2. The learned potential PET-MAD proposed forms at the interface from 66 starts. r²SCAN+rVV10 relaxed 15 of those forms, mostly the likeliest to be lowest. The perfect crystal, in a cell of 81 sites, was searched likewise. Throughout, the perfect crystal included, the guest is an added atom. It may prefer another sort of site, which isn't compared here. A guest beside a vacancy wasn't tried, and a large one may lie lower there. Nor was it tried on the sites of the C or inside that, where it may lie lower. Relaxations ran to 0.015 eV/Å, looser than the program's default, on 6 k-points with a Gaussian smearing of 0.25 eV. Each energy is a single point on 36 k-points, at a smearing of 0.15 eV, with a search for lower electronic states, extrapolated to no smearing. In those the program solves a few k-points and interpolates to the rest, which isn't its default, and the search's trials take a coarser mesh. The other cells' meshes are about as dense. The other methods are such single points on r²SCAN+rVV10's lowest structures, scaled to their own volume of MoSi2: rev-vdW-DF2 (510 eV, lengths × 1.0065) and RPBE+D4 (510 eV, lengths × 0.9919). Neighbours are an element's atoms up to 1.25 times as far as its nearest. A segregation energy is a form's energy less that of the guest's lowest form in the perfect crystal, so a negative one means that the interface binds it. The perfect crystal's lowest form was also relaxed in r²SCAN in a cell of 432 sites. That changes its lowest energy by -0.17 eV in r²SCAN, -0.16 eV in RPBE and -0.16 eV in rev-vdW-DF2, and the segregation energies count from there. r²SCAN+rVV10 takes r²SCAN's change. RPBE+D4 takes RPBE's change. Whether the guest would dissolve or precipitate isn't tested.", "known_errors": "In our tests on 6 cases at interfaces, twice the area moved the lowest segregation energy by 0.04 eV on average (8% of the mean size, and at most 0.11 eV), and the change in the work of separation by 0.07 eV on average (8% of the mean size, and at most 0.18 eV). Harder searches on other potentials found a form over 0.05 eV lower, in the bulk or at the interface, in none of 20 random cases, and on the faces in 4 of 20. None of those tests had a compound wire or SiO2. An added guest in a conducting compound has many forms. In MoSi2 and WSi2 a defect's energy can converge slowly with the cell's size. So a weak binding's sign may differ at a lower coverage. ", "lab_check": "Too few measurements could be compared to pass or fail our segregation energies at interfaces. Against the only one, a loosely measured enthalpy at Al's interface with Al₂O₃, r²SCAN bound the guest too weakly, by 57% of the measured size.", "clean_interface": {"method": "r²SCAN+rVV10", "surface_cells_of_wire_and_partner": [4, 13], "angle_between_their_shortest_lattice_vectors_deg": 13.9, "wire_strain_percent": 0, "partner_principal_strains_percent": [2.1, 1.8], "wire_thickness_A": 14.6, "partner_thickness_A": 6.7, "wire_atoms_in_a_full_layer": 12, "wire_atoms_added_at_the_interface": 0, "wires_outer_layers": [{"atoms": 12, "spacing_from_the_partners_first_layer_A": 3.38}], "pairs_across_the_interface": {"Mo-C": {"shortest_A": 3.4}, "Si-C": {"shortest_A": 3.37}}, "work_of_separation_J_m2": 0.48, "work_of_parting_one_layer_within_the_wire_J_m2": 4.67, "found_by": "learned potentials' searches over translations and the number of the wire's formula units, with the lowest forms relaxed in r²SCAN+rVV10. The orientation and termination were chosen, and the interface was kept sharp."}, "in_the_perfect_crystal": [{"form": "interstitial", "r²SCAN+rVV10": {"nearest_site_of_the_clean_cell_A": 0.97, "guest_to_neighbours_A": {"Si": [1.57], "Mo": [1.97]}, "guest_Voronoi_volume_A3": 10.5, "largest_move_of_the_host_A": 0.61, "guest_Bader_charge_e": -0.99}}, {"form": "interstitial", "r²SCAN+rVV10": {"nearest_site_of_the_clean_cell_A": 1.04, "guest_to_neighbours_A": {"Si": [1.68], "Mo": [2.12, 2.12]}, "guest_Voronoi_volume_A3": 10.1, "largest_move_of_the_host_A": 0.64, "guest_Bader_charge_e": -0.97, "above_the_lowest_eV": 0.05}}], "at_the_interface": [{"form": "interstitial, 0.4 Å from the plane", "such_places_per_nm2": 1.42, "r²SCAN+rVV10": {"nearest_site_of_the_clean_cell_A": 1.53, "guest_to_neighbours_A": {"Si": [1.7], "Mo": [2.27]}, "guest_Voronoi_volume_A3": 14.1, "largest_move_of_the_host_A": 0.24, "guest_Bader_charge_e": -0.91, "segregation_energy_eV": -5.51}}, {"form": "interstitial, 0.4 Å from the plane", "such_places_per_nm2": 1.42, "r²SCAN+rVV10": {"nearest_site_of_the_clean_cell_A": 1.55, "guest_to_neighbours_A": {"Si": [1.71], "Mo": [2.24]}, "guest_Voronoi_volume_A3": 13.9, "largest_move_of_the_host_A": 0.21, "guest_Bader_charge_e": -0.91, "segregation_energy_eV": -5.5}}, {"form": "interstitial, 0.4 Å from the plane", "such_places_per_nm2": 1.42, "r²SCAN+rVV10": {"nearest_site_of_the_clean_cell_A": 1.52, "guest_to_neighbours_A": {"Si": [1.69], "Mo": [2.28]}, "guest_Voronoi_volume_A3": 14.1, "largest_move_of_the_host_A": 0.3, "guest_Bader_charge_e": -0.91, "segregation_energy_eV": -5.5}}, {"form": "interstitial, 0.4 Å from the plane", "such_places_per_nm2": 1.42, "r²SCAN+rVV10": {"nearest_site_of_the_clean_cell_A": 1.53, "guest_to_neighbours_A": {"Si": [1.7], "Mo": [2.26]}, "guest_Voronoi_volume_A3": 14.0, "largest_move_of_the_host_A": 0.29, "guest_Bader_charge_e": -0.91, "segregation_energy_eV": -5.49}}, {"form": "interstitial, 0.4 Å from the plane", "such_places_per_nm2": 1.42, "r²SCAN+rVV10": {"nearest_site_of_the_clean_cell_A": 1.53, "guest_to_neighbours_A": {"Si": [1.7], "Mo": [2.26]}, "guest_Voronoi_volume_A3": 14.1, "largest_move_of_the_host_A": 0.34, "guest_Bader_charge_e": -0.91, "segregation_energy_eV": -5.47}}, {"form": "interstitial, 0.4 Å from the plane", "such_places_per_nm2": 1.42, "r²SCAN+rVV10": {"nearest_site_of_the_clean_cell_A": 1.51, "guest_to_neighbours_A": {"Si": [1.7], "Mo": [2.26]}, "guest_Voronoi_volume_A3": 14.3, "largest_move_of_the_host_A": 0.31, "guest_Bader_charge_e": -0.91, "segregation_energy_eV": -5.46}}], "lowest_form": {"segregation_energy_eV": {"r²SCAN+rVV10": -5.51, "rev-vdW-DF2": -5.16, "RPBE+D4": -5.96}, "agreement": "The methods agree on the sign. In r²SCAN+rVV10, rev-vdW-DF2 and RPBE+D4 the interface binds the guest. They span 0.80 eV, or 13% of the largest."}, "cohesion": {"method": "The cell is parted between its two materials by 13 Å of vacuum, with a dipole correction, and relaxed. The change in the work of separation is the guest's energy on the faces less that in its lowest form at the interface (Rice and Wang's measure), so a positive one strengthens it and a negative one embrittles it. This is ideal brittle parting, with no plasticity, and it matters only as far as the guest gathers there. r²SCAN+rVV10 relaxed 4 of the potential's forms on the faces. The two materials stay joined at the cell's second interface.", "lab_check": "This sort missed its lab check, of the sign of a guest's effect on adhesion. With the guest in the lowest form that counted on either face, r²SCAN (in some cases r²SCAN+rVV10) had the right sign in 12 of 13 cases where it lowers a measured adhesion, and in 6 of 11 where it raises one (3 of 11 before we found values on oxides' faces unsound, and stopped counting them). With the guest kept on the wire's face those were 9 of 13 and 9 of 11. Most of the measurements are loose, and a bare face can be far more reactive than a real one.", "with_the_guest_on_the_face_of_the_wire": {"form": "added, 2.0 Å beyond the outermost plane of the face of MoSi2", "r²SCAN+rVV10": {"guest_to_neighbours_A": {"Si": [1.65]}, "largest_move_of_the_host_A": 0.34, "guest_Bader_charge_e": -0.9, "change_in_work_function_eV": 0.41, "segregation_energy_eV": -6.2}, "change_in_work_of_separation_eV_per_guest": {"r²SCAN+rVV10": -0.69, "rev-vdW-DF2": -0.67, "RPBE+D4": -1.05}, "at_this_coverage": {"r²SCAN+rVV10": {"J_m2": -0.16, "percent_of_the_clean_work": -32.6}}, "agreement": "The methods agree on the sign. In r²SCAN+rVV10, rev-vdW-DF2 and RPBE+D4 it lowers the work of separation of the interface. They span 0.38 eV, or 36% of the largest."}, "with_the_guest_on_the_face_of_the_other_material": {"form": "added, 1.9 Å beyond the outermost plane of the face of C", "r²SCAN+rVV10": {"guest_to_neighbours_A": {"C": [1.5]}, "largest_move_of_the_host_A": 0.36, "guest_Bader_charge_e": -0.59, "change_in_work_function_eV": 1.29, "segregation_energy_eV": -3.08}, "change_in_work_of_separation_eV_per_guest": {"r²SCAN+rVV10": 2.43, "rev-vdW-DF2": 2.27, "RPBE+D4": 2.01}, "at_this_coverage": {"r²SCAN+rVV10": {"J_m2": 0.55, "percent_of_the_clean_work": 115.0}}, "agreement": "The methods agree on the sign. In r²SCAN+rVV10, rev-vdW-DF2 and RPBE+D4 it raises the work of this parting, which isn't the easiest. They span 0.42 eV, or 17% of the largest."}}, "structure": {"about": "The lowest form at the interface, relaxed in r²SCAN+rVV10, in Å, from the guest outwards. The interface is normal to z.", "cell": [[9.019, 0.0, 0.0], [4.488, 7.823, 0.0], [0.143, -0.216, 21.327]], "atoms": "F 0.00 0.00 0.00; Si 0.90 -0.50 -1.35; Mo -1.53 0.95 -1.38; C -0.18 1.00 2.29; C -1.22 -0.01 2.27; C 1.21 0.60 2.27; Si -1.55 -1.77 -1.37; C -0.87 -1.41 2.23; Si 0.77 2.31 -1.39; C 1.56 -0.81 2.24; C 0.52 -1.81 2.21; C -0.53 2.40 2.23; Mo 0.74 -3.02 -1.39; Mo 2.99 0.95 -1.41; C -2.60 0.39 2.21; C 2.25 1.60 2.20; Mo -0.39 -1.01 -3.56; Si 3.06 -1.68 -1.28; C -1.90 -2.41 2.18; C 2.95 -1.21 2.19; Si -0.42 1.58 -3.54; C 0.87 -3.21 2.15; Si -3.79 -0.38 -1.31; C -1.92 2.80 2.20; Si 1.88 0.32 -3.57; Si -1.56 3.52 -1.33; C 0.51 3.40 2.19; C -2.96 1.80 2.19; C 1.90 3.00 2.19; C -3.64 -0.61 2.18; C 3.64 1.20 2.16; Si -2.64 0.30 -3.53; C -3.29 -2.01 2.17; C 3.99 -0.21 2.17; Si 1.85 -2.33 -3.54; C -1.55 -3.82 2.17; Si 2.95 3.52 -1.33; C 2.26 -3.62 2.17; Mo 1.85 2.90 -3.61; Mo -3.78 -2.98 -1.41; Si -2.67 -2.33 -3.57; Si -0.37 -3.62 -3.55; Mo -2.66 2.90 -3.60; C 0.13 -0.44 5.43; C -0.22 0.96 5.41; C 4.68 2.20 2.16; Si 4.10 1.59 -3.56; C 1.52 -0.85 5.41; C -0.91 -1.45 5.43; C -4.33 -3.02 2.15; C -1.61 1.36 5.41; C 0.81 1.96 5.41; Si 0.72 -0.37 -5.82; Si 5.30 2.21 -1.34; C -2.30 -1.05 5.41; C 2.55 0.16 5.41; C 4.32 3.60 2.15; C -2.65 0.36 5.41; C 2.20 1.56 5.41; Mo -1.52 0.94 -5.82; C -0.56 -2.85 5.40; C 1.87 -2.25 5.40; Mo -4.90 -1.02 -3.58; Si -1.51 -1.66 -5.82; Si 0.73 2.25 -5.82; C 0.83 -3.25 5.39; C 0.47 3.37 5.40; C -1.96 2.76 5.43; Mo 0.74 -2.96 -5.82; Mo 2.98 0.94 -5.83; C -5.72 -2.61 2.17; C -0.92 3.77 5.42; C -3.33 -2.05 5.41; C 3.94 -0.24 5.42; Si 3.00 -1.66 -5.82; C 3.24 2.56 5.40; C -1.59 -3.86 5.39; Si -3.78 -0.36 -5.82; Si -1.54 3.55 -5.82; Si -4.89 -3.62 -3.56; C -2.98 -3.45 5.39; C -4.72 -1.65 5.43; C 4.98 0.76 5.40; C 4.63 2.16 5.40; Si 2.97 3.55 -5.83; Mo -3.77 -2.97 -5.82; Mo -0.39 -1.01 -8.07; Si 5.24 2.25 -5.82; Si -0.41 1.59 -8.07; Si 1.86 0.30 -8.07; C -5.76 -2.65 5.42; C 5.67 3.17 5.42; Si -2.64 0.30 -8.07; Si 1.86 -2.32 -8.07; Mo 1.85 2.90 -8.07; Si -2.65 -2.32 -8.07; Si -0.38 -3.61 -8.07; Si -0.29 1.37 8.77; Mo -0.26 -1.22 8.82; Mo -2.66 2.90 -8.07; Si 2.03 0.09 8.77; Si -2.48 0.10 8.76; Si 4.10 1.59 -8.07; Si 1.97 -2.54 8.76; Mo 2.00 2.68 8.83; Si -2.53 -2.54 8.78; Mo -4.90 -1.01 -8.07; Mo -2.52 2.70 8.82; Si -0.21 -3.81 8.78; Si 4.23 1.37 8.77; Mo -4.76 -1.23 8.82; Si -4.89 -3.61 -8.07; Si 0.72 -0.37 -10.34; Mo -1.53 0.95 -10.31; Si -1.50 -1.65 -10.34; Si 0.74 2.26 -10.34; Si -4.72 -3.81 8.77; Mo 0.74 -2.96 -10.31; Mo 2.98 0.95 -10.31; Si 3.01 -1.65 -10.35; Si -3.79 -0.37 -10.35; Si -1.55 3.55 -10.34; Si 2.96 3.55 -10.34; Mo -3.77 -2.96 -10.30; Si 5.25 2.26 -10.34"}, "run_times": ["r²SCAN+rVV10 stresses of the perfect crystal, for its lattice, in the DFT code (3 atoms): 45 s on 16 vCPUs (AMD EPYC).", "relaxations with the learned potential PET-MAD, which propose the guest's sites, 4 runs (81 to 124 atoms): 175 to 264 s each on 16 vCPUs (AMD EPYC).", "r²SCAN+rVV10 relaxation, 50 runs (81 to 125 atoms): 66 to 1,486 s each on 8 vCPUs (AMD EPYC, AMD EPYC 9755, Intel Xeon).", "r²SCAN+rVV10 single point, with a search for lower electronic states, in the DFT code, 3 runs (81 to 82 atoms): 756 to 1,499 s each on 8 vCPUs (Intel Xeon).", "rev-vdW-DF2 stresses of the perfect crystal, for its lattice, in the DFT code (3 atoms): 36 s on 16 vCPUs (Intel Xeon).", "rev-vdW-DF2 single point, with a search for lower electronic states, in the DFT code, 4 runs (81 to 82 atoms): 183 to 494 s each on 8 vCPUs (AMD EPYC, Intel Xeon).", "RPBE+D4 stresses of the perfect crystal, for its lattice, in the DFT code (3 atoms): 41 s on 16 vCPUs (AMD EPYC).", "RPBE+D4 single point, with a search for lower electronic states, in the DFT code, 2 runs (81 to 82 atoms): 197 to 248 s each on 8 vCPUs (AMD EPYC, Intel Xeon).", "r²SCAN+rVV10 single point, with a search for lower electronic states, in the DFT code, 2 runs (124 atoms): 332 to 724 s each on 16 vCPUs (Intel Xeon).", "r²SCAN+rVV10 single point, with a search for lower electronic states, in the DFT code, 10 runs (125 atoms): 32 to 97 s each on one H100.", "rev-vdW-DF2 single point, with a search for lower electronic states, in the DFT code, 2 runs (124 to 125 atoms): 272 to 474 s each on 16 vCPUs (Intel Xeon).", "RPBE+D4 single point, with a search for lower electronic states, in the DFT code, 2 runs (124 to 125 atoms): 182 to 199 s each on 16 vCPUs (AMD EPYC).", "rev-vdW-DF2 single point, with a search for lower electronic states, in the DFT code, 6 runs (124 to 433 atoms): 24 to 45 s each on one H100.", "RPBE+D4 single point, with a search for lower electronic states, in the DFT code, 4 runs (124 to 125 atoms): 24 to 31 s each on one H100.", "r²SCAN relaxation (82 atoms): 84 s on 8 vCPUs (AMD EPYC).", "r²SCAN single point, with a search for lower electronic states, in the DFT code, 2 runs (81 to 82 atoms): 350 to 1,269 s each on 8 vCPUs (AMD EPYC, Intel Xeon).", "PBEsol stresses of the perfect crystal, for its lattice, in the DFT code (3 atoms): 20 s on 16 vCPUs (AMD EPYC).", "PBEsol single point, with a search for lower electronic states, in the DFT code, 2 runs (81 to 82 atoms): 134 to 253 s each on 8 vCPUs (AMD EPYC).", "RPBE stresses of the perfect crystal, for its lattice, in the DFT code (3 atoms): 19 s on 16 vCPUs (AMD EPYC).", "RPBE single point, with a search for lower electronic states, in the DFT code, 2 runs (81 to 82 atoms): 151 to 227 s each on 8 vCPUs (AMD EPYC).", "r²SCAN relaxation (433 atoms): 38 s on one H100.", "r²SCAN single point, with a search for lower electronic states, in the DFT code, 2 runs (432 to 433 atoms): 63 to 85 s each on one H100.", "PBEsol single point, with a search for lower electronic states, in the DFT code, 2 runs (432 to 433 atoms): 28 to 42 s each on one H100.", "RPBE single point, with a search for lower electronic states, in the DFT code, 2 runs (432 to 433 atoms): 26 to 42 s each on one H100."]}